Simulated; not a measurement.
{"formula": "Ca4IrGa3", "space_group": "Pmm2", "property": "Mössbauer parameters", "of": {"nucleus": "193Ir"}, "method": {"name": "r²SCAN", "program": "dft", "known_error": "These runs use's own PAW data, which differ from the ground state's."}, "notes": ["Spin–orbit coupling is left out, which can move the gradients at and beside Ir. In our tests it moved some heavy elements' by next to nothing, and Bi's in Bi₂Se₃ by over half.", "Where the asymmetry is near 1, the signs and Vzz's axis say little."], "structure": {"cell": {"a": 4.306, "b": 4.272, "c": 10.95}, "sites": [["Ca", "1a", 0, 0, 0], ["Ca", "1b", 0, 0.5, 0.2996], ["Ca", "1c", 0.5, 0, 0.5254], ["Ca", "1d", 0.5, 0.5, 0.7992], ["Ir", "1a", 0, 0, 0.7116], ["Ga", "1b", 0, 0.5, 0.6012], ["Ga", "1c", 0.5, 0, 0.222], ["Ga", "1d", 0.5, 0.5, 0.0899]], "relaxed_in": "r²SCAN", "starting_structure": "a calculated one from the Alexandria database"}, "values": {"sites": {"Ir": {"isomer_shift_mm_per_s": 1.52, "quadrupole_splitting_mm_per_s": -2.77, "Vzz_1e21_V_per_m2": -16.1, "asymmetry": 0.87, "Vzz_axis": "along b"}}}, "ground_state": {"method": "r²SCAN", "program": "dft", "energy_above_hull_meV_per_atom": 37, "magnetic_order": "none"}, "notes_on_the_results": {"notes": ["The parameters are for atoms at rest. Velocities are for the γ ray of 73 keV. The splitting has the sign of eQVzz, for the ground level's tabulated quadrupole moment Q of +751 mb (Stone, IAEA, INDC(NDS)-0833, 2021).", "By Löwdin's projections in the DFT code, Ir's d orbitals hold 8.31 electrons, and dxy + dx²−y² − (dxz + dyz)/2 − dz² is +0.19, with z along the axis of Vzz. These counts move charge from anions to cations, so they compare only between sites with like neighbours, and to about 0.03 electron. A positive imbalance makes Vzz more positive, but uneven p orbitals, which aren't counted, often outweigh it.", "The isomer shift is against Ir metal, from the density at the nucleus by a straight line that is fitted to the measured shifts of 7 sites. So few sites make the known error itself unsure, and five of them are complex ions, which we calculated in salts of our own choice."]}, "run_times": {"this_property": ["r²SCAN single point with electric field gradients (8 atoms, 1,960 k-points): 3.3 min on 4 vCPUs (Intel Xeon).", "r²SCAN single point with electric field gradients on a coarser k-mesh as a check (8 atoms, 968 k-points): 1.8 min on 4 vCPUs (Intel Xeon).", "r²SCAN single point (8 atoms, 432 k-points): 40 s on 4 vCPUs (AMD EPYC).", "Together these used 23 vCPU-minutes."]}}